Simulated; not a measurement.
{"formula": "Y2O2(SO4)", "space_group": "C2/c", "property": "band gap", "method": {"name": "HSE06, without phonons or spin–orbit coupling, but for the values that name the coupling", "program": "dft"}, "notes": ["HSE06's band edges were sought on its k-mesh, at points where the ground state's bands lie at or near their edges, and where its own levels pointed to a narrower gap. So a place that symmetry doesn't fix is usually taken from those bands, and is only rough.", "Coordinates of k are in the reciprocal axes of the conventional cell."], "values": {"band_gap_eV": 6.97, "gap_type": "indirect", "valence_top_at": "near k = (0.86, 0.24, −0.43)", "conduction_bottom_at": "Γ", "least_direct_gap_eV": 7.05, "least_direct_gap_at": "Γ", "band_gap_with_spin_orbit_eV": 6.97}, "structure": {"cell": {"a": 13.374, "b": 4.154, "c": 8.022, "beta": 108.01}, "sites": [["Y", "8f", 0.1718, 0.0092, 0.0847], ["S", "4e", 0, 0.4443, 0.25], ["O", "8f", 0.0002, 0.2322, 0.3996], ["O", "8f", 0.095, 0.3557, 0.7986], ["O", "8f", 0.2453, 0.4807, 0.623]], "relaxed_in": "r²SCAN", "starting_structure": "a calculated one from the Open Quantum Materials Database"}, "ground_state": {"method": "r²SCAN", "program": "dft", "energy_above_hull_meV_per_atom": 0, "band_gap_eV": 5.87, "magnetic_order": "none"}, "notes_on_the_results": {"notes": ["Spin–orbit coupling doesn't change the gap in r²SCAN on this structure, and so is taken not to change HSE06's."], "on_the_method": {"known_error": "In our tests on 19 crystals other than halides to which it gave over 6 eV, HSE06 missed the measured gap, mostly an edge of absorption, by 0.65 eV on average, and was usually too narrow."}}, "run_times": {"this_property": ["HSE06 single point with band energies (18 atoms, 30 k-points, bands at 6 k-points): 18 s on 16 vCPUs (AMD EPYC).", "r²SCAN+SOC single point with band energies (18 atoms, 60 k-points, with a search for the band edges over many further k-points): 13 s on 16 vCPUs (AMD EPYC).", "Together these used 8.3 vCPU-minutes.", "Of these, the runs added for a study of the band edges with spin–orbit coupling (methods run: r²SCAN+SOC) used 3.5 vCPU-minutes.", "A calculation may also rest on runs that weren't added for it."]}}